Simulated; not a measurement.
{"formula": "TiV5C6", "space_group": "C2/m", "property": "relaxed structure and formation energy", "method": {"name": "r²SCAN", "program": "dft", "known_error": "On alloys and other crystals with few anions or none in our tests, it missed measured formation enthalpies by 0.05 eV per atom and volumes by 1.5% on average. Its competing phases and elements may have used any of our builds. Put on one zero, their energies agreed within 0.13 meV per atom in nine of ten, but about one magnetic run in fifty ended in another state."}, "notes": ["A learned potential took the relaxation's first steps, and DFT finished it. No distortion of lower symmetry was looked for, except any that an order of spins or orbitals brings, so the crystal may be unstable against one.", "The hull is built from a list of measured and predicted phases of these elements, in the same method. Most of those were relaxed by a learned potential and then loosely by DFT, which in a few left the potential's cell as it was.", "In our tests the cohesive energies of 22 transition metals missed by 0.4 eV per atom on average, and a compound carries its elements' errors in proportion.", "The states at the Fermi level are averaged over about 0.1 eV.", "A label such as V1 counts that element's sites, in the structure's order.", "The formation energy is relative to ω-Ti (lower in r²SCAN than its usual form), bcc V and graphite.", "Our list of phases has no other structure of this formula, so none was compared."], "values": {"formation_energy_eV_per_atom": -0.608, "energy_above_hull_meV_per_atom": 60, "cohesive_energy_eV_per_atom": 6.75, "band_gap_eV": 0.0, "states_at_fermi_level_per_eV_per_atom": 0.51, "unenhanced_sommerfeld_coefficient_mJ_per_K2_per_mol_of_atoms": 1.21, "density_g_per_cm3": 5.71, "volume_Å3_per_atom": 9.08, "magnetic_order": "none", "dimensions_of_bonding": 3, "is_polar": false, "nearest_neighbours_Å": {"V–C": 2.06, "Ti–C": 2.1}, "neighbours": {"Ti": "6 C (2 at 2.10 and 4 at 2.11 Å) and 12 V at 2.95 Å [TiC₆ octahedron]", "V1": "6 C (2 at 2.07 and 4 at 2.08 Å), 10 V (8 at 2.95 and 2 at 2.96 Å) and 2 Ti at 2.95 Å [VC₆ octahedron]", "V2": "6 C (2 at 2.08 and 4 at 2.09 Å), 9 V (1 at 2.94, 6 at 2.95 and 2 at 2.96 Å) and 3 Ti at 2.95 Å [VC₆ octahedron]", "V3": "6 C (2 at 2.06, 2 at 2.08 and 2 at 2.09 Å), 10 V (1 at 2.94, 4 at 2.95 and 5 at 2.96 Å) and 2 Ti at 2.95 Å [VC₆ octahedron]", "C1": "5 V (1 at 2.07, 2 at 2.08 and 2 at 2.09 Å) and 1 Ti at 2.10 Å", "C2": "5 V (1 at 2.06, 2 at 2.08 and 2 at 2.09 Å) and 1 Ti at 2.11 Å"}, "lowest_mixture_of_other_formulas": [{"formula": "V6C5", "space_group": "P3_112", "share_of_atoms": 0.764, "formation_energy_eV_per_atom": -0.662, "structure_is_from": "the Materials Project"}, {"formula": "TiC", "space_group": "Fm-3m", "share_of_atoms": 0.167, "formation_energy_eV_per_atom": -0.98, "structure_is_from": "the Materials Project"}, {"formula": "C", "share_of_atoms": 0.069}], "energy_above_that_mixture_meV_per_atom": 60}, "structure": {"cell": {"a": 5.111, "b": 8.851, "c": 5.111, "beta": 109.48}, "sites": [["Ti", "2a", 0, 0, 0], ["V", "2d", 0, 0.5, 0.5], ["V", "4g", 0, 0.3337, 0], ["V", "4h", 0, 0.166, 0.5], ["C", "4i", 0.2534, 0, 0.7491], ["C", "8j", 0.2469, 0.3316, 0.7459]], "relaxed_in": "r²SCAN", "before_relaxation": {"source": "a calculated one from the Alexandria database", "space_group": "C2/m", "cell": {"a": 5.129, "b": 8.892, "c": 5.129, "beta": 109.36}, "sites": [["Ti", "2a", 0, 0, 0], ["V", "2d", 0, 0.5, 0.5], ["V", "4g", 0, 0.3338, 0], ["V", "4h", 0, 0.1657, 0.5], ["C", "4i", 0.2534, 0, 0.7491], ["C", "8j", 0.247, 0.3316, 0.7461]]}}, "notes_on_the_results": {"notes": ["Through its 6 C, Ti shares edges with 12 V, and corners with 6 V. Through their 6 C, V1 and V3 each share edges with 2 Ti and 10 V, and corners with 2 Ti and 4 V (V–C–V 178 to 179°). Through its 6 C, V2 shares edges with 3 Ti and 9 V, and corners with 6 V (V–C–V 178 to 179°).", "No lower state came from starting with parallel or opposed spins. The first, coarse run had moments, which died in the relaxation."]}, "run_times": {"relaxation_and_ground_state": ["The learned potential PET-OMat, first guess at the structure, which DFT may not use (12 atoms): 12 s on 4 vCPUs (AMD EPYC).", "r²SCAN single point, 4 runs (12 atoms, spin-polarised): from 7 s (100 k-points) to 13 s (288 k-points, light settings) on 16 vCPUs (Intel Xeon), summing to 38 s.", "r²SCAN single point, 7 runs (12 atoms): from 10 s (288 k-points, light settings) to 99 s (288 k-points, spin-polarised, light settings) on 4 vCPUs, summing to 3.7 min.", "r²SCAN relaxation, 2 runs (12 atoms, 360 k-points, spin-polarised, 5 steps): 14 to 32 s each on 16 vCPUs (AMD EPYC).", "r²SCAN relaxation (12 atoms, 864 k-points, 4 steps): 53 s on 4 vCPUs (Intel Xeon Platinum 8259CL).", "r²SCAN single point with band energies (12 atoms, 8×8×8 k-mesh, bands at 631 k-points): 11 s on 16 vCPUs (AMD EPYC).", "Together these used 45 vCPU-minutes."]}}